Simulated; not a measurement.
{"material": "amorphous Al₄₅Y₃₀Si₂₅ oxide", "nominal_atomic_percent": {"Al": 17.14, "O": 61.9, "Si": 9.52, "Y": 11.43}, "how_its_cells_were_made": "The learned potential PET-MAD-S 1.6 cooled 6 melts of about 99 atoms (starting temperature 3700 to 4100 K) at 81 to 91 K/ps, with its pressure corrected to DFT's, to 45% of their starting temperature, and then to 300 K in a few ps. VASP, in r²SCAN+rVV10 without spin, then relaxed each glass's atoms and volume at 0 K. Springs kept the hot anions from pairing. So fast a quench leaves more disorder than a real glass has, and the composition may really crystallise or unmix.", "cell": "Number 2 of 6. One cell's values scatter about the glass's.", "atoms_in_the_cell": {"Al": 18, "O": 63, "Si": 9, "Y": 12}, "structure": {"method": "A learned potential's quench, last relaxed in r²SCAN+rVV10 by our DFT code.", "cubic_cell_side_angstrom": 10.775, "positions_angstrom": {"Al": [[4.62, 1.09, 10.27], [0.11, 10.34, 4.82], [1.61, 10.26, 7.34], [3.16, 7.91, 8.55], [7.24, 9.34, 7.03], [7.8, 0.95, 10.05], [0.64, 4.46, 1.71], [9.78, 9.74, 8.66], [2.98, 2.8, 1.57], [7.77, 9.9, 4.2], [6.41, 6.57, 3.5], [6.09, 8.11, 9.01], [2.42, 9.25, 0.49], [6.07, 2.55, 7.95], [4.41, 10.75, 7.5], [1.06, 7.36, 2.57], [7.41, 4.37, 5.38], [8.33, 6.44, 7.34]], "O": [[10.6, 6.92, 3.75], [9.33, 5.48, 8.42], [4.8, 1.41, 8.53], [4.73, 7.11, 8.61], [4.29, 2.47, 0.53], [7.08, 6.14, 10.0], [2.7, 7.08, 7.1], [6.28, 0.69, 0.09], [2.67, 0.72, 6.63], [7.54, 7.87, 8.02], [1.58, 3.35, 0.71], [0.85, 9.33, 6.06], [8.65, 3.18, 5.81], [3.12, 9.6, 8.04], [2.7, 2.82, 4.95], [2.28, 2.33, 9.16], [0.34, 0.19, 8.39], [10.52, 2.99, 8.29], [8.96, 2.1, 0.03], [1.22, 6.04, 1.45], [0.97, 5.13, 9.34], [9.0, 10.39, 10.16], [2.25, 7.81, 3.81], [8.86, 7.58, 0.68], [9.75, 4.27, 1.29], [6.97, 5.6, 6.56], [5.91, 4.03, 8.83], [10.67, 1.26, 5.37], [6.62, 6.4, 1.77], [4.81, 4.99, 0.23], [6.41, 8.41, 10.75], [7.6, 0.86, 4.88], [3.5, 4.01, 2.74], [3.83, 10.38, 0.01], [2.55, 1.45, 2.5], [9.44, 6.9, 6.0], [7.92, 7.38, 3.82], [2.75, 5.44, 4.94], [4.85, 7.25, 3.83], [1.38, 10.42, 3.57], [5.8, 9.66, 8.08], [7.13, 3.88, 0.44], [7.52, 1.71, 8.49], [5.14, 0.5, 5.95], [6.19, 4.87, 4.11], [9.52, 9.77, 3.92], [3.54, 8.36, 1.64], [1.35, 0.02, 0.73], [6.17, 2.84, 6.16], [4.28, 9.77, 3.52], [0.63, 8.55, 1.36], [2.22, 8.0, 10.01], [7.37, 9.86, 2.46], [10.54, 1.32, 2.27], [7.94, 2.8, 2.51], [8.82, 4.99, 4.24], [0.61, 4.81, 6.72], [3.5, 4.26, 7.59], [8.72, 10.21, 7.35], [5.34, 1.89, 3.77], [10.5, 8.21, 8.69], [0.95, 4.01, 3.41], [6.88, 9.09, 5.41]], "Si": [[7.32, 7.13, 0.53], [6.18, 4.79, 10.21], [2.49, 4.14, 4.06], [10.68, 4.64, 8.16], [6.14, 1.51, 5.14], [9.16, 6.56, 4.41], [8.52, 3.26, 1.07], [3.72, 8.26, 3.28], [1.19, 0.59, 2.27]], "Y": [[1.06, 6.92, 5.8], [0.14, 7.0, 10.33], [1.95, 2.84, 7.03], [0.5, 1.73, 10.11], [9.73, 2.83, 3.95], [9.38, 9.61, 1.59], [5.76, 3.64, 2.33], [3.36, 0.73, 4.49], [4.43, 5.81, 6.52], [5.46, 9.82, 1.47], [3.1, 4.29, 9.71], [9.23, 1.58, 7.02]]}}, "density": {"method": "The volume that VASP's r²SCAN+rVV10 gave after the learned potential's quench.", "known_error": "It was 4% from the measured density (root mean square) in 45 oxide glasses and dense films.", "g_per_cm3": 3.73}, "thermal_conductivity": {"method": "Calculated by the harmonic theory of Allen and Feldman, in r²SCAN+rVV10 without spin, by our plane-wave PAW DFT code. That relaxed the cell's atoms again at its volume, to 0.003 eV/Å, and found its force constants by perturbation theory, at 500 eV and Γ. They were interpolated to 4×4×4 wavevectors, with the long-ranged forces of the Born charges. A mode's diffusivity sums its couplings to the others by the heat flux, and we gave that sum's delta function a Gaussian's standard deviation of 1.3 meV, which is four spacings of the lower half of the modes. The modes have Bose–Einstein statistics, and the structure is frozen at every temperature. Anharmonicity, the long free paths of sound waves, any electrons' heat and a film's interfaces are left out.", "known_error": "It usually reads low, and it failed its check on films. For about 55 bulk oxide glasses at room temperature, it gave a median 0.8 of the measured value, and 0.65 to 1.1 for eight in ten. About a quarter of those were measured as diffusivities, which we multiplied by our own heat capacities. For 19 oxide and nitride films the median was 0.8 too, but that range was 0.5 to 1.6, and it predicted the changes between one laboratory's films no better than assuming none. In–Zn and In–Ga–Zn oxides read 0.45 to 0.75, and no oxide of Hf or Zr could be checked. Other temperatures are nearly unchecked, and the cold values can be much lower still, as Si₃N₄'s was at 100 K.", "at_300_k_w_per_m_k": 0.94, "along_x_y_and_z_at_300_k_w_per_m_k": [1.06, 0.848, 0.908], "by_temperature_w_per_m_k": {"100 K": 0.448, "150 K": 0.64, "200 K": 0.775, "250 K": 0.871, "300 K": 0.94, "400 K": 1.03, "500 K": 1.08, "600 K": 1.11}}, "dielectric_response": {"method": "Perturbation theory in r²SCAN+rVV10 by our DFT code, on a shifted 2×2×2 mesh, with the ions' part from the harmonic modes at Γ. One soft mode can dominate that part in a cell.", "known_error": "These weren't themselves checked against measurements. In 356 oxide cells both constants were a median 2% above those of a method in VASP, whose static constant erred by about 25% against measured oxides. That one was 1.6 to 1.8 times too high for five of nine films with much La or Zr, and only 0.4 to 0.6 of the four highest measured constants, those of Nb₂O₅, SrTa₂O₆, LaLuO₃ and a bismuth borate.", "electronic_dielectric_constant": 3.04, "static_dielectric_constant": 10.4, "mean_born_charges_e": {"Al": 2.74, "O": -1.93, "Si": 3.12, "Y": 3.66}}, "run_times": ["r²SCAN+rVV10 relaxation, perturbation theory with a field and Allen–Feldman sums in our DFT code (102 atoms): 448 s on 16 vCPUs (AMD EPYC)."]}